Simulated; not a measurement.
{"material": "amorphous SiO₂/largely crystalline HfO₂ with an oxide layer of 50% Al and 50% Po", "family": "dipole layers between amorphous silica and largely crystalline hafnia", "design": {"dopant": "Al", "codopant": "Po", "share": 50}, "added_cations_1e14_per_cm2": {"Al": 3.63, "Po": 3.63}, "method": "Learned potentials made this structure. NEP89 quenched the two films, and PET-MAD relaxed them, and then, with every mass set to 25 u, melted the middle of the stack at 5000 K, held it at 3200 K for 4.5 ps, cooled it to 1400 K in 9 ps and then to 100 K, and relaxed it. r²SCAN at 500 eV (PAW, Γ point, dipole correction) then relaxed it for up to 12 steps, towards 0.12 eV/Å. Atoms tagged 0 stayed where the potentials put them, and those tagged 2 moved as one body. The undoped stacks' and crystalline oxides' values were calculated beforehand in the DFT code, with the same PAW files. A threshold shift is the vacuum step of a blank, which is the same stack with a layer of HfO₂, less this stack's.", "check_against_measurements": "This method missed its check: for six elements, differences between mean shifts were 0.32 V off, where 0.25 was allowed and predicting no change gives 0.44. That supports a large change's direction, and not its size. The other quantities are unchecked. Measured with Al alone, in other stacks: +40 mV for each 10¹⁴/cm² (Suarez-Segovia et al., IEEE Electron Device Letters), and +0.12 V for 0.56 nm of its oxide (Zheng et al., IEEE Transactions on Electron Devices, 2022). No measured shift was compared for Po.", "limits": "There is no silicon channel, gate metal or fixed charge, and the layer was put at the interface by hand. The potentials have no explicit long-range electrostatics. PET-MAD's energies favour large dipoles more than r²SCAN's do, so it probably exaggerates differences between layers. The slab's free faces can set its gap. The melt's height is fixed by an assumed volume for each oxide, which the added thickness mostly repeats.", "note": "This is one small glass. Its step scatters from glass to glass by 0.6 to 1.2 V, depending on the layer, so only the mean of many is a prediction. A state's shares are as the DFT code divides it among the atoms, and another division would give other shares.", "zero_of_the_shifts": "The blank only adds HfO₂ to HfO₂, which should shift nothing, yet its vacuum step lies 0.26 ± 0.05 V from that of the stack with no layer, for an unknown cause. So the zero of these shifts is unsure by about that much, and those from the blank were mostly more negative than the measured ones.", "threshold_shift_of_all_cells_V": {"mean": -0.625, "standard_error": 0.078, "cells": 123, "mean_from_the_stack_with_no_layer": -0.358}, "r2SCAN": {"vacuum_step_hafnia_less_silica_eV": -1.901, "slab_gap_eV": 3.578, "highest_filled_state_shares": {"O": 0.94, "Si": 0.01, "Hf": 0.01, "Po": 0.0, "Al": 0.04}, "lowest_empty_state_shares": {"O": 0.4, "Si": 0.0, "Hf": 0.6, "Po": 0.01, "Al": 0.0}, "threshold_shift_V": 0.874, "largest_force_left_eV_per_angstrom": 0.643, "dopants": {"Al": {"effective_coordination_number": 4.47, "oxygen_bond_angstrom": 1.818, "share_of_its_oxygens_on_Si": 0.2, "share_of_its_oxygens_on_Hf": 0.73}, "Po": {"effective_coordination_number": 4.04, "oxygen_bond_angstrom": 2.133, "share_of_its_oxygens_on_Si": 0.61, "share_of_its_oxygens_on_Hf": 0.39}}, "Si_O_Si_bridges": 40, "oxygens_on_one_Si": 17, "O_O_bonds": 0}, "structure_from_the_learned_potentials": {"cell_angstrom": [10.5, 10.5, 29.0], "elements": "O Si O Si O O O O O O Si O Si O O O O Si O Si O O O Si O O Si O O O O Si Si Si O O Si O Si O O O O O O O Si Si Si O Si O Si Si O Si O O O O Si O Si Si O O O O O O Si O O Hf O O O O O O O Hf O O Hf O O Hf Hf Hf Hf O O O O O Hf O O O O O Hf O Hf Hf Hf O Hf O Hf Hf O O O Hf O Hf Hf O O O O Hf O O O O O O Hf O O Hf O O Hf O O Hf Hf O O O O O O O O O O O O O Po Al O Al O Al Po Po Al Po O O", "tags": "1000110001011011010110111001100111110001110011100010011110000100000001001121121222111222111222112121122121211221121121122122122221122211211222111111111111111111111111", "positions_angstrom": [[1.626, 3.164, 10.132], [8.499, 0.38, 6.423], [6.005, 5.307, 8.015], [9.253, 5.872, 6.958], [8.649, 2.716, 11.142], [6.64, 3.662, 10.137], [2.183, 1.842, 8.204], [8.112, 10.235, 7.866], [0.698, 2.908, 6.284], [5.854, 9.296, 9.576], [9.8, 2.844, 7.131], [10.354, 8.25, 10.208], [1.003, 1.89, 9.336], [5.594, 0.103, 7.397], [2.646, 5.312, 11.048], [9.693, 1.124, 12.75], [1.512, 9.627, 7.872], [5.074, 8.154, 13.513], [10.091, 1.973, 8.467], [9.697, 6.862, 9.725], [4.176, 4.084, 9.381], [7.318, 10.379, 5.411], [6.96, 1.12, 9.608], [3.062, 3.857, 10.503], [3.739, 2.985, 11.687], [7.854, 5.862, 6.126], [1.434, 7.113, 6.109], [2.518, 1.077, 15.372], [3.166, 8.582, 9.746], [1.994, 0.681, 5.843], [9.397, 4.352, 7.497], [1.18, 1.138, 14.513], [0.391, 0.339, 11.992], [1.077, 5.563, 11.367], [0.07, 0.134, 15.164], [4.682, 8.44, 11.928], [5.011, 2.874, 6.208], [5.503, 6.865, 5.908], [4.252, 7.87, 5.916], [0.235, 5.615, 9.943], [4.078, 0.276, 10.923], [0.738, 0.736, 10.459], [9.069, 6.907, 8.222], [4.816, 9.271, 5.2], [10.421, 9.347, 12.382], [6.696, 8.38, 13.639], [6.941, 1.644, 16.371], [2.5, 8.381, 8.264], [2.096, 2.129, 6.599], [8.59, 2.023, 6.401], [4.482, 9.219, 10.518], [5.71, 4.23, 5.627], [5.738, 3.947, 8.892], [10.03, 7.811, 11.914], [0.888, 6.934, 12.165], [7.18, 2.242, 10.754], [1.69, 0.706, 12.956], [1.685, 7.072, 7.728], [0.053, 6.23, 5.99], [9.991, 10.393, 6.117], [1.025, 9.971, 6.342], [6.305, 1.809, 12.086], [6.66, 10.376, 8.579], [6.28, 5.552, 6.414], [3.852, 8.416, 7.383], [5.303, 1.534, 5.326], [3.381, 3.003, 6.174], [5.571, 2.79, 7.753], [1.128, 8.597, 5.514], [0.592, 4.368, 12.35], [5.718, 0.02, 5.774], [2.946, 6.941, 5.423], [1.652, 3.528, 16.523], [8.098, 9.366, 18.03], [6.42, 9.236, 21.98], [4.745, 7.84, 20.217], [9.885, 5.008, 18.233], [6.418, 3.989, 21.982], [8.456, 2.554, 19.508], [8.171, 3.663, 23.792], [8.17, 8.914, 23.793], [4.668, 5.103, 22.275], [1.445, 8.29, 16.502], [1.241, 0.101, 20.161], [9.943, 1.197, 19.703], [9.919, 9.237, 21.977], [1.177, 1.221, 23.74], [8.169, 10.352, 22.267], [3.002, 6.958, 19.701], [1.355, 4.222, 18.322], [7.908, 4.163, 18.367], [9.922, 1.262, 21.786], [4.671, 1.221, 23.739], [2.916, 3.99, 21.982], [1.75, 5.771, 15.07], [9.944, 10.354, 18.19], [4.67, 10.351, 22.268], [4.698, 0.63, 19.994], [1.167, 3.661, 23.8], [8.475, 4.422, 13.757], [4.482, 5.368, 19.936], [6.419, 6.513, 21.79], [2.919, 7.767, 23.372], [6.915, 6.006, 15.386], [2.919, 2.514, 23.367], [3.549, 2.61, 16.224], [9.92, 2.516, 23.368], [1.208, 5.364, 20.185], [9.605, 3.197, 12.827], [1.165, 8.914, 23.794], [1.169, 5.101, 22.274], [9.945, 6.482, 19.705], [6.039, 3.173, 18.981], [2.922, 1.267, 21.78], [8.104, 0.026, 20.11], [2.83, 1.45, 19.587], [4.665, 3.661, 23.796], [6.368, 6.932, 19.648], [1.326, 9.404, 18.062], [9.922, 3.986, 21.981], [8.162, 1.224, 23.737], [0.91, 7.874, 19.416], [1.175, 6.473, 23.744], [1.168, 10.353, 22.267], [8.132, 5.379, 20.183], [2.924, 6.517, 21.788], [2.918, 9.241, 21.985], [9.919, 6.513, 21.79], [8.171, 6.473, 23.745], [0.593, 2.698, 14.337], [6.54, 1.406, 19.673], [6.418, 1.263, 21.781], [4.67, 8.91, 23.793], [6.42, 7.765, 23.372], [6.387, 5.544, 18.207], [7.646, 0.929, 15.12], [9.92, 7.769, 23.369], [8.536, 8.918, 16.206], [5.344, 1.71, 16.158], [6.417, 2.516, 23.365], [8.171, 5.103, 22.272], [4.67, 6.47, 23.749], [6.204, 8.441, 17.989], [3.36, 3.197, 18.547], [8.362, 7.778, 19.273], [9.201, 7.535, 13.458], [7.68, 3.02, 16.763], [2.595, 0.53, 17.903], [4.837, 6.575, 13.892], [4.603, 4.501, 16.61], [0.932, 2.548, 19.408], [3.209, 8.574, 18.428], [7.028, 0.649, 17.754], [2.412, 5.935, 17.957], [8.788, 9.819, 14.397], [5.163, 5.867, 15.547], [8.788, 6.801, 11.129], [4.843, 4.401, 18.426], [4.368, 9.196, 14.55], [1.705, 4.1, 14.747], [7.502, 6.271, 13.446], [4.358, 1.372, 12.63], [2.286, 6.774, 16.326], [4.533, 9.119, 16.817], [3.323, 3.42, 14.455], [4.13, 7.142, 16.386]]}, "structure_after_r2SCAN": {"cell_angstrom": [10.5, 10.5, 29.0], "elements": "O Si O Si O O O O O O Si O Si O O O O Si O Si O O O Si O O Si O O O O Si Si Si O O Si O Si O O O O O O O Si Si Si O Si O Si Si O Si O O O O Si O Si Si O O O O O O Si O O Hf O O O O O O O Hf O O Hf O O Hf Hf Hf Hf O O O O O Hf O O O O O Hf O Hf Hf Hf O Hf O Hf Hf O O O Hf O Hf Hf O O O O Hf O O O O O O Hf O O Hf O O Hf O O Hf Hf O O O O O O O O O O O O O Po Al O Al O Al Po Po Al Po O O", "tags": "1000110001011011010110111001100111110001110011100010011110000100000001001121121222111222111222112121122121211221121121122122122221122211211222111111111111111111111111", "positions_angstrom": [[1.595, 3.154, 10.189], [8.499, 0.38, 6.423], [6.005, 5.307, 8.015], [9.253, 5.872, 6.958], [8.74, 2.746, 10.958], [6.624, 3.668, 10.155], [2.183, 1.842, 8.204], [8.112, 10.235, 7.866], [0.698, 2.908, 6.284], [5.918, 9.23, 9.497], [9.8, 2.844, 7.131], [10.43, 8.282, 10.129], [1.004, 1.903, 9.311], [5.594, 0.103, 7.397], [2.744, 5.268, 11.057], [9.735, 1.193, 12.632], [1.512, 9.627, 7.872], [5.459, 8.455, 13.331], [10.091, 1.973, 8.467], [9.761, 6.893, 9.691], [4.16, 4.086, 9.331], [7.318, 10.379, 5.411], [6.941, 1.119, 9.6], [3.103, 3.794, 10.493], [3.823, 2.838, 11.554], [7.854, 5.862, 6.126], [1.434, 7.113, 6.109], [2.839, 1.432, 14.884], [3.205, 8.55, 9.741], [1.994, 0.681, 5.843], [9.397, 4.352, 7.497], [1.351, 1.344, 14.287], [0.421, 0.371, 11.88], [1.225, 5.684, 11.325], [0.33, 0.38, 15.151], [4.98, 8.29, 11.769], [5.011, 2.874, 6.208], [5.503, 6.865, 5.908], [4.252, 7.87, 5.916], [0.314, 5.644, 9.948], [4.217, 0.161, 10.98], [0.748, 0.688, 10.348], [9.069, 6.907, 8.222], [4.816, 9.271, 5.2], [10.404, 9.416, 12.306], [7.07, 8.792, 13.438], [6.862, 2.128, 15.833], [2.5, 8.381, 8.264], [2.096, 2.129, 6.599], [8.59, 2.023, 6.401], [4.574, 9.149, 10.451], [5.71, 4.23, 5.627], [5.738, 3.947, 8.892], [10.161, 7.866, 11.853], [1.097, 7.106, 12.028], [7.227, 2.249, 10.713], [1.733, 0.733, 12.781], [1.685, 7.072, 7.728], [0.053, 6.23, 5.99], [9.991, 10.393, 6.117], [1.025, 9.971, 6.342], [6.469, 1.786, 12.095], [6.66, 10.376, 8.579], [6.28, 5.552, 6.414], [3.852, 8.416, 7.383], [5.303, 1.534, 5.326], [3.381, 3.003, 6.174], [5.571, 2.79, 7.753], [1.128, 8.597, 5.514], [0.668, 4.654, 12.49], [5.718, 0.02, 5.774], [2.946, 6.941, 5.423], [1.536, 4.036, 16.05], [7.905, 10.052, 17.686], [6.202, 10.003, 21.409], [4.511, 8.561, 19.633], [9.71, 5.68, 17.633], [6.199, 4.756, 21.411], [8.286, 3.313, 18.829], [7.952, 4.43, 23.222], [7.952, 9.682, 23.222], [4.45, 5.871, 21.704], [2.092, 9.004, 15.751], [0.995, 0.817, 19.605], [9.756, 1.98, 19.133], [9.7, 10.004, 21.406], [0.958, 1.988, 23.169], [7.95, 11.119, 21.696], [2.776, 7.698, 19.151], [1.164, 4.914, 17.739], [7.726, 4.891, 17.62], [9.704, 2.03, 21.215], [4.452, 1.988, 23.168], [2.698, 4.757, 21.411], [1.666, 6.262, 14.69], [9.699, 11.185, 17.616], [4.452, 11.118, 21.697], [4.496, 1.393, 19.408], [0.949, 4.428, 23.229], [8.474, 4.426, 13.528], [4.307, 6.094, 19.445], [6.201, 7.28, 21.219], [2.7, 8.534, 22.801], [7.377, 6.234, 15.457], [2.7, 3.281, 22.796], [3.522, 3.245, 15.728], [9.701, 3.284, 22.797], [0.994, 6.188, 19.602], [9.679, 3.256, 12.622], [0.946, 9.681, 23.223], [0.951, 5.869, 21.704], [9.691, 7.183, 19.099], [5.908, 3.948, 18.434], [2.703, 2.034, 21.209], [7.916, 0.801, 19.571], [2.585, 2.097, 19.032], [4.446, 4.428, 23.225], [6.144, 7.674, 19.094], [1.01, 10.145, 17.181], [9.704, 4.753, 21.41], [7.944, 1.991, 23.166], [0.423, 8.578, 18.408], [0.957, 7.241, 23.173], [0.95, 11.12, 21.696], [7.876, 6.076, 19.529], [2.705, 7.284, 21.217], [2.699, 10.009, 21.414], [9.7, 7.28, 21.219], [7.953, 7.24, 23.174], [0.647, 2.818, 14.066], [6.353, 2.177, 19.12], [6.199, 2.031, 21.21], [4.452, 9.678, 23.222], [6.202, 8.532, 22.801], [6.102, 6.321, 17.561], [7.708, 1.13, 14.872], [9.701, 8.536, 22.798], [8.717, 9.183, 16.104], [5.328, 2.288, 15.365], [6.199, 3.283, 22.794], [7.953, 5.87, 21.702], [4.451, 7.238, 23.178], [6.042, 9.176, 17.499], [3.189, 3.859, 18.101], [8.084, 8.562, 19.001], [9.444, 7.553, 13.454], [7.602, 3.512, 16.183], [2.253, 1.27, 17.295], [5.37, 6.958, 13.982], [4.56, 5.014, 16.197], [0.764, 3.317, 18.91], [2.83, 9.417, 18.059], [6.736, 1.288, 17.288], [2.369, 6.564, 17.448], [8.82, 9.956, 14.268], [5.568, 6.456, 15.727], [8.905, 6.839, 11.142], [4.591, 5.048, 18.018], [4.659, 9.65, 14.089], [1.544, 4.587, 14.224], [7.745, 6.366, 13.429], [4.515, 1.312, 12.621], [2.462, 7.26, 15.769], [4.151, 9.739, 16.36], [3.176, 3.959, 14.022], [4.241, 7.694, 16.126]]}, "run_times": ["melt and quench of 2 cells with the learned potential PET-MAD, 64 runs (166 atoms): 2,505 to 5,119 s each on 4 vCPUs (AMD EPYC, Intel Xeon).", "r²SCAN relaxation, 127 runs (166 atoms): 404 to 3,787 s each on 16 vCPUs (AMD EPYC, Intel Xeon).", "HSE06 single point, 4 runs (166 atoms): 652 to 1,815 s each on 16 vCPUs (AMD EPYC, Intel Xeon)."]}